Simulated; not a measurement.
{"formula": "Li2RuBr6", "space_group": "P-31m", "property": "orbital make-up of the electronic states", "method": {"name": "r²SCAN+rVV10, with Löwdin's projections of the states", "program": "our DFT code", "known_error": "In our tests on 61 crystals, our DFT code and VASP agreed within 0.05 eV on a centre and 1 point on a share nine times in ten, but another choice of orbitals often changes a share by 10 to 60% of itself, and typically moves a centre by 0.1 eV, or by 0.3 for an early metal's d and 0.7 for a metal's p."}, "notes": ["Our DFT code projects the states on free atoms' orbitals, made orthogonal by Löwdin's method, and our own script averages over energy, so counts and shares are approximate.", "A shell's centre is the mean energy of the middle 80% of its filled states, over all its element's atoms, and its marks are the means around their 10% and 90% points. Its count includes its share of the bonds, so a formally empty shell has one too.", "Energies are from the valence-band top, and states are counted down to −12 eV, or −17 for Br 4p. A shell may have gaps between its marks, so its centre is a mean and needn't be a level. Weight in a distant band can pull a mark far out, and the centre too.", "The shares of the highest filled and the lowest empty state are means over any states that are degenerate with them. Those within 0.3 eV can differ, since a flatter band nearby can outweigh that state.", "The rest of the states lies in shells that aren't named, such as most elements' outer s, or in no orbital, as between the atoms. Most metals' empty p shells aren't projected on, so their neighbours' counts and shares take in part of that weight.", "These states are calculated without spin–orbit coupling, which would split Br 4p.", "The remaining notes are on the crystal's structure and ground state.", "Without a U, the gap in r²SCAN+rVV10 of a compound with moments on an open d shell can be several times too narrow.", "r²SCAN+rVV10 can choose the wrong magnetic order, or give one to a crystal that really has none."], "caution": "The crystal's structure or ground state is in some doubt; see the notes after the results.", "values": {"filled_shells": {"Ru 4d": {"electrons_per_atom": 6.5, "centre_eV": -3.23, "lower_mark_eV": -4.7, "upper_mark_eV": -0.5}, "Br 4p": {"electrons_per_atom": 5.4, "centre_eV": -2.46, "lower_mark_eV": -4.4, "upper_mark_eV": -1.0}}, "shares_within_0.3_eV_of_the_valence_band_top_percent": {"Ru 4d": 57, "Br 4p": 41, "the rest": 2}, "shares_within_0.3_eV_of_the_conduction_band_bottom_percent": {"Ru 4d": 69, "Br 4p": 29, "the rest": 2}, "shares_of_the_highest_filled_state_percent": {"Ru 4d": 51, "Br 4p": 48, "the rest": 1}, "shares_of_the_lowest_empty_state_percent": {"Ru 4d": 76, "Br 4p": 21, "the rest": 3}}, "structure": {"cell": {"a": 6.502, "c": 6.132}, "sites": [["Li", "2c", "1/3", "2/3", 0], ["Ru", "1a", 0, 0, 0], ["Br", "6k", 0.3124, 0, 0.237]], "relaxed_in": "r²SCAN+rVV10", "starting_structure": "a calculated one, made by putting other elements into a structure from the Materials Project or the Crystallography Open Database and relaxing it with the learned potential PET-OMat"}, "ground_state": {"method": "r²SCAN+rVV10", "program": "our DFT code", "energy_above_hull_meV_per_atom": 0, "magnetic_order": "antiferromagnetic"}, "notes_on_the_results": {"notes": ["The remaining notes are on the crystal's structure and ground state.", "In its magnetic order, a distortion strains the crystal by up to 0.5% and shifts atoms by up to 0.01 Å, which is averaged out in the structure that is given.", "The ground state leaves out spin–orbit coupling, which is strong on Ru, and can change or remove the moments, and with them the order and any gap."]}, "run_times": {"this_property": ["Our DFT code, r²SCAN+rVV10 single point with density of states (18 atoms, 80 k-points, 490-point k-mesh for the density of states, spin-polarised): 70 s on 16 vCPUs (AMD EPYC)."]}}